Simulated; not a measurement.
{"formula": "C8H6AgF6N4P", "space_group": "Fdd2", "property": "refractive index and optical absorption", "method": {"name": "r²SCAN+rVV10 by independent particles, moved to HSE06's gap, without excitons, local fields, phonons or spin–orbit coupling", "program": "dft", "known_error": "In our tests on 54 crystals with direct gaps over 1.2 eV, it missed the refractive index measured below the gap by 3% on average, while Abbe numbers were about a quarter too high, and absorption near the edge was often only half the measured."}, "notes": ["The onsets share the error of HSE06's gap. In our tests on 80 compounds of Cu or Ag, HSE06 missed the measured gap by 0.35 eV on average, and was usually too narrow.", "Coordinates of k are in the reciprocal axes of the conventional cell.", "The remaining notes are on the crystal's structure and ground state.", "r²SCAN+rVV10 puts Cu's and Ag's filled d levels too high, so such a compound's gap is typically 0.6 to 1.1 eV too narrow, and can close."], "values": {"refractive_index_at_long_wavelengths": 1.7, "electronic_permittivity": 2.9, "refractive_index_at_589_nm": 1.75, "refractive_index_at_589_nm_by_polarisation": {"along a": 1.83, "along b": 1.83, "along c": 1.57}, "birefringence_at_long_wavelengths": 0.236, "birefringence_at_589_nm": 0.261, "abbe_number": 21, "onset_of_direct_absorption_at_1_per_μm_eV": 3.76, "onset_above_band_gap_eV": 0.02, "onset_of_direct_absorption_at_10_per_μm_eV": 4.15, "direct_absorption_at_589_nm_per_μm": 0, "efficiency_of_an_ideal_solar_cell_0.5_μm_thick_by_direct_absorption_percent": 0.4}, "structure": {"cell": {"a": 9.018, "b": 17.513, "c": 14.215}, "sites": [["Ag", "8a", 0, 0, 0.0133], ["C", "16b", 0.0526, 0.2349, 0.629], ["C", "16b", 0.0715, 0.0198, 0.3419], ["C", "16b", 0.0815, 0.1568, 0.1047], ["C", "16b", 0.0864, 0.0955, 0.3143], ["P", "8a", 0, 0, 0.6215], ["N", "16b", 0.0331, 0.3819, 0.5693], ["N", "16b", 0.0758, 0.2281, 0.1366], ["H", "16b", -0.0076, 0.1281, 0.2887], ["H", "16b", 0.0567, 0.1773, 0.6563], ["H", "16b", 0.0633, 0.3771, 0.3593], ["F", "16b", 0.0164, 0.0646, 0.7016], ["F", "16b", 0.0154, 0.065, 0.5409], ["F", "16b", 0.0714, 0.2385, 0.8709]], "relaxed_in": "r²SCAN+rVV10", "starting_structure": "a measured one from the Crystallography Open Database"}, "ground_state": {"method": "r²SCAN+rVV10", "program": "dft", "energy_above_hull_meV_per_atom": 208, "magnetic_order": "none"}, "notes_on_the_results": {"notes": ["Every transition is moved up by 1.16 eV, which makes the least direct gap 3.74 eV, as in HSE06. That is also its band gap.", "The transition across r²SCAN+rVV10's least direct gap, at a point near k = (0.31, 0, 0), is weak: its Kane energy 2|p|²/m is 0.02 eV, as a mean over polarisations (0.00 along a, 0.00 along b and 0.05 along c). The first transition at that point whose mean Kane energy is 1 eV or more lies 1.81 eV higher.", "Some polarisation reaches 1 per μm at 3.74 eV, and at 3.93 eV all of them do, a spread of 0.18 eV. By axis, it is first reached at 3.78 eV along a, 3.93 eV along b and 3.74 eV along c.", "Up to 11 eV, the mean ε₂, smoothed by 0.1 eV, has peaks of 1.0 at 4.2 eV, 3.7 at 5.6 eV, 2.9 at 7.6 eV and 1.4 at 8.6 eV.", "The remaining notes are on the crystal's structure and ground state.", "Its volume ends 8% smaller and its cell's c ends 8% shorter than in the measured structure from which it began."]}, "run_times": {"this_property": ["HSE06 single point with band energies (52 atoms, 3×3×3 k-mesh, bands at 7 k-points): 59 s on 32 vCPUs (AMD EPYC).", "r²SCAN+rVV10 single point with independent-particle optics (52 atoms, 32 k-points, 256 bands, k·p interpolation between the k-points): 49 s on 16 vCPUs (AMD EPYC).", "r²SCAN+rVV10 single point with independent-particle optics (52 atoms, 32 k-points, 1 k-point for the optics, 75 empty bands): 37 s on 16 vCPUs (AMD EPYC).", "Together these used 54 vCPU-minutes."]}}